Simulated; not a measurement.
{"fragment": "H", "formula": "H", "covered_by": "F*, 10 in the cell, or 9.9 a nm²", "face": "RhAl(110)", "about": "Part of a network of reactions for the thermal atomic layer deposition of RhAl on itself. The slab was cut from the crystal at rev-vdW-DF2's lattice (a = 2.990 Å), and is 6.4 Å thick, with its lowest 50% of atoms held and Al and Rh outermost. In rev-vdW-DF2 it had the lowest surface energy of 8 endings of 5 low-index faces that aren't polar, each in its smallest cell, at chemical potentials midway between those of the film's equilibria with its two neighbouring solids. In rev-vdW-DF2's tests of this slab with Cl, CO and an adatom, a finer k-mesh than the energies' moved an energy of adsorption by up to 0.04 eV (2.3%), a wider cell (where the site was the same) by 0.009 eV (0.5%), and more held layers by 0.06 eV (3.7%), where the percentages are of those energies' mean size.", "method": "Plane-wave PAW DFT in our DFT code. rev-vdW-DF2 made the structures and vibrations, from starts that learned potentials proposed, and r²SCAN+rVV10, optB88-vdW and RPBE are single points on those structures. optB88-vdW is close kin to rev-vdW-DF2, so their agreement shows little. RPBE has no dispersion, so it binds large fragments too weakly, to the slab and to each other. A star marks what is adsorbed. Energies are electronic, with no zero-point energy unless they say so. PET-MAD ran with D3 dispersion. The slab is Al32Rh32, with its lowest 32 atoms held, in a cell of 1.01 nm² by 22.5 Å, with a dipole correction. Its k-mesh is 2×2 shifted for structures and 3×3 for energies, which are extrapolated from a Gaussian smearing of 0.2 eV. Each energy had a search for lower electronic states. rev-vdW-DF2's also tested for a magnet, and the other methods have spin only where it found one. In a bond or a structure the slab's atoms are marked (s) and the layer's (l), and z is from the slab's highest atom under the layer alone. Atoms count as bonded within 1.22 times the sum of their covalent radii plus 0.1 Å, and hollows of different stacking aren't told apart. Wavenumbers are with the slab held still, so by the reduced mass the stretch of a bond to one of its atoms is too low, by up to about half where that atom is much the lighter. The layer is held still too, so the stretch of a heavy atom's bond to one of its light atoms can be several times too low. The layer's copies are spectators, and whatever the equation names is added to them. Every structure has that same count, which stay whole on the slab but are arranged anew, and its energy is taken against the layer alone, as its own search arranged it, which needn't be the lowest way. What is added can squeeze the spectators into the rest of a small cell, which can cost more than on a wide face at this coverage. Only a metal atom that is added, bare or in a complex, may bond to spectators, and not if one of its ligands is their like. Any other bond to one counts as another species, and so as another step. Whether such a layer would form, or last at a process's temperature, isn't tested here.", "the_layer_alone_in_rev-vdW-DF2": {"copies_by_their_bonds": {"F to 2 Al": 6, "F to 1 Al": 3, "F to 1 Al and 1 Rh": 1}, "it_rebuilds_the_face": "It moves atoms of the slab by up to about 1.8 Å."}, "known_errors": ["Against 9 binding energies of H, O and small molecules on Ru, Rh and Ir, derived from measurements, the mean absolute error was 0.33 eV (29% of the mean size) in rev-vdW-DF2, 0.49 (43%) in r²SCAN+rVV10, 0.33 (29%) in optB88-vdW and 0.29 (25%) in RPBE. In rev-vdW-DF2, all of them were too strong. RPBE's error is mostly that of NH₃ and two alkanes, which it binds too weakly or not at all. In rev-vdW-DF2, 7 differences between them of over 0.2 eV (0.61 on average) were 25% off, and 100% had the right sign. So rev-vdW-DF2 missed our pass mark (0.2 eV and 25%, with differences under 50% off and 85% right in sign). Trends between faces are barely tested. No measured case had a halogen, a precursor or a large ligand, or was on Mo or a compound.", "That check is of clean faces. Among spectators only two values were checked, water's binding among O on Ru and CO's barrier to burning among O on Rh (with 0.44 of a layer, against the measured 0.5), and the mean absolute error was 0.18 eV (20% of the mean size) in rev-vdW-DF2, 0.33 (37%) in r²SCAN+rVV10, 0.18 (21%) in optB88-vdW and 0.27 (30%) in RPBE. These are too few for a pass.", "A lower arrangement may exist. A fragment that is no step's reactant has seldom had such a start.", "Of 161 random states and tops on covered faces, a search twice as long from another seed found one lower by over 0.1 eV for 29 (18%), by 1.12 eV at most, and only a higher one for 25. It found one for 1 of the 2 that had none.", "In 14 random cases with no spin in the narrower cells, VASP's r²SCAN+rVV10 gave the saddles' heights over their two ends within 0.008 eV of this program's on average (1.0% of their mean size), and 0.04 eV at worst."], "search": "The learned potential PET-MAD relaxed 128 starts, and then 64 changes to the lowest. Some were set aside, as it bonded to a spectator (6 starts). Another learned potential relaxed the lowest again. DFT relaxed 5 of the proposed structures.", "reaction": "0.5 H2(g) → H*", "its_energy_eV": {"covered": {"rev-vdW-DF2": -0.5, "r²SCAN+rVV10": -0.75, "optB88-vdW": -0.42, "RPBE": -0.34, "range": "0.41 eV, 82% of their mean size (0.33 eV without RPBE)", "signs": "agree"}, "clean": {"rev-vdW-DF2": -0.49, "r²SCAN+rVV10": -0.6, "optB88-vdW": -0.43, "RPBE": -0.37}}, "rise_from_the_clean_face_eV": {"rev-vdW-DF2": -0.01, "r²SCAN+rVV10": -0.15, "optB88-vdW": 0.02, "RPBE": 0.03, "range": "0.18 eV, of values near zero (0.17 eV without RPBE)", "signs": "too near zero to tell"}, "in_rev-vdW-DF2": {"bonded": "H to 1 Al and 1 Rh", "bonded_on_the_clean_face": "H to 1 Al and 2 Rh", "bonds_to_the_slab_Å": {"H1–Rh(s)": [1.62], "H1–Al(s)": [2.02]}, "bader_charge_e": -0.22, "work_function_eV": {"the_layer_alone": 6.37, "with_it": 6.41}, "wavenumbers_cm-1": "404 643 1877", "to_the_nearest_spectators_Å": ["H1–F(l) 2.59", "H1–F(l) 2.64", "H1–F(l) 2.77"], "structure_Å": "H1 0.00 0.00 -0.12; Al(s) -1.98 0.32 0.16; Rh(s) -0.28 0.18 -1.71; F(l) -1.86 -0.44 1.63; F(l) 2.46 -0.97 -0.04; F(l) -1.70 2.12 0.43"}, "notes_on_the_results": {"doubts": ["H*, with the layer, moves an atom of the slab by about 2.04 Å, so it doesn't simply lie on the face as that was cut."]}, "run_times": ["a search for a fragment's layers with the learned potential PET-MAD (84 atoms): 1,673 s on 16 vCPUs (AMD EPYC).", "anneals by molecular dynamics, and relaxations with a learned potential, and not DFT (74 atoms): 95 s on one shared H100.", "relaxations with a learned potential, and not DFT, 2 runs (74 to 75 atoms): 1 to 2 s each on one shared H100.", "rev-vdW-DF2 relaxation of a slab in our DFT code, 10 runs (74 to 75 atoms): 43 to 141 s each on 16 vCPUs (AMD EPYC, Intel Xeon).", "rev-vdW-DF2 single point on a slab in our DFT code, with a search for lower electronic states, 4 runs (74 to 75 atoms): 20 to 290 s each on 16 vCPUs (AMD EPYC, Intel Xeon).", "a search for a fragment's poses with the learned potential PET-MAD (65 atoms): 48 s on 16 vCPUs (Intel Xeon).", "a search for a fragment's poses among spectators with the learned potential PET-MAD (75 atoms): 510 s on 16 vCPUs (AMD EPYC).", "r²SCAN+rVV10 single point on a slab in our DFT code, with a search for lower electronic states, 2 runs (74 to 75 atoms): 92 to 112 s each on 16 vCPUs (AMD EPYC).", "optB88-vdW single point on a slab in our DFT code, with a search for lower electronic states, 2 runs (74 to 75 atoms): 47 to 55 s each on 16 vCPUs (AMD EPYC, Intel Xeon).", "RPBE single point on a slab in our DFT code, with a search for lower electronic states, 2 runs (74 to 75 atoms): 34 to 47 s each on 16 vCPUs (AMD EPYC, Intel Xeon).", "rev-vdW-DF2 force constants of an adsorbate by finite differences in our DFT code (75 atoms): 187 s on 16 vCPUs (Intel Xeon)."]}